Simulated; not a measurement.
{"series": "Permittivity and gap: Ruddlesden–Popper Sr₄Ti₃O₁₀ with 2 La for Sr and 2 M for Ti in 2 formula units, in the lowest arrangement found, stress-free", "what_changes": "M", "about": "These values are gathered from the members' own records, and the series may have further members that aren't given here. A pair of members is compared in the methods that have both. The methods disagree on it if two put it in opposite orders, each by more than any stated margin, and it's otherwise too close to tell if one is within that margin. Signs are counted likewise. A percentage is null where the mean size is within the margin. Agreement between methods doesn't show that they're right.", "quantities": [{"quantity": "1000 over the mean static permittivity", "methods_and_checks": ["DFT in VASP at 0 K, in small ordered cells, from structures that the learned potential PET-MAD proposed. Each functional has its own relaxations. A ferroelectric cell's permittivity is that of one frozen domain. So a dopant or strain that makes it more polar can lower it here, and yet raise it at room temperature, by bringing the Curie point nearer. No such permittivity has a check against measurements. Of the checks against measurements that bear on such cells, r²SCAN+rVV10 passed 2 and missed 3, as the members' records say. It missed the check of changes with doping and alloying. A doped cell is one arrangement in one shape of cell, either of which can decide the sign of a change."], "members": [{"member": "Al", "note": "As the cell repeats, its added La and Al atoms form endless sheets of sites under 4 Å apart. By formal charges, its ions' shifts give a polarisation in µC/cm² of 1.5 in r²SCAN+rVV10, 1.4 in PBEsol and 1.3 in the LDA. Its own record lists a doubt.", "r²SCAN+rVV10": 24.1, "PBEsol": 21.8, "LDA": 24.9}, {"member": "Sc", "note": "As the cell repeats, its added La and Sc atoms form endless sheets of sites under 4 Å apart. By formal charges, its ions' shifts give a polarisation in µC/cm² of 1 in r²SCAN+rVV10, 1.6 in PBEsol and 0.5 in the LDA. Its own record lists a doubt.", "r²SCAN+rVV10": 14.9, "PBEsol": 15.6, "LDA": 17.0}], "agreement": {"margin": 0.4, "all methods": {"on_each_member's_sign": {"agree": 2, "disagree": 0}, "on_each_pair's_order": {"agree": 1, "disagree": 0}}, "PBEsol against r²SCAN+rVV10": {"on_each_member's_sign": {"agree": 2, "disagree": 0}, "on_each_pair's_order": {"agree": 1, "disagree": 0}, "mean_difference": -0.8, "mean_absolute_difference_as_percent_of_the_mean_size": 7.7, "mean_absolute_difference_in_changes_between_members_as_percent_of_their_mean_size": 32.6}, "LDA against r²SCAN+rVV10": {"on_each_member's_sign": {"agree": 2, "disagree": 0}, "on_each_pair's_order": {"agree": 1, "disagree": 0}, "mean_difference": 1.45, "mean_absolute_difference_as_percent_of_the_mean_size": 7.4, "mean_absolute_difference_in_changes_between_members_as_percent_of_their_mean_size": 14.1}}}, {"quantity": "the permittivity between fields of ±1 MV/cm along the most polarisable axis", "methods_and_checks": ["DFT in VASP at 0 K, in small ordered cells, from structures that the learned potential PET-MAD proposed. Each functional has its own relaxations. Of the checks against measurements that bear on such cells, r²SCAN+rVV10 passed none and missed 1, as the members' records say. A doped cell is one arrangement in one shape of cell, either of which can decide the sign of a change."], "members": [{"member": "Al", "note": "As the cell repeats, its added La and Al atoms form endless sheets of sites under 4 Å apart. Its own record lists a doubt.", "r²SCAN+rVV10": 49.2, "PBEsol": 55.1, "LDA": 47.9}, {"member": "Sc", "note": "As the cell repeats, its added La and Sc atoms form endless sheets of sites under 4 Å apart. Its own record lists a doubt.", "r²SCAN+rVV10": 78.4, "PBEsol": 87.2, "LDA": 71.4}], "agreement": {"margin": 2.1, "all methods": {"on_each_member's_sign": {"agree": 2, "disagree": 0}, "on_each_pair's_order": {"agree": 1, "disagree": 0}}, "PBEsol against r²SCAN+rVV10": {"on_each_member's_sign": {"agree": 2, "disagree": 0}, "on_each_pair's_order": {"agree": 1, "disagree": 0}, "mean_difference": 7.35, "mean_absolute_difference_as_percent_of_the_mean_size": 11.5, "mean_absolute_difference_in_changes_between_members_as_percent_of_their_mean_size": 9.9}, "LDA against r²SCAN+rVV10": {"on_each_member's_sign": {"agree": 2, "disagree": 0}, "on_each_pair's_order": {"agree": 1, "disagree": 0}, "mean_difference": -4.15, "mean_absolute_difference_as_percent_of_the_mean_size": 6.5, "mean_absolute_difference_in_changes_between_members_as_percent_of_their_mean_size": 19.5}}}, {"quantity": "the gap, in eV", "methods_and_checks": ["DFT in VASP at 0 K, in small ordered cells, from structures that the learned potential PET-MAD proposed. Each functional has its own relaxations, but for the hybrids and any G₀W₀, which are on the r²SCAN+rVV10 structures. Of the checks against measurements that bear on such cells, HSE06 passed 1 and missed none, as the members' records say. A doped cell is one arrangement in one shape of cell, either of which can decide the sign of a change."], "members": [{"member": "Al", "note": "As the cell repeats, its added La and Al atoms form endless sheets of sites under 4 Å apart. Its own record lists a doubt.", "r²SCAN+rVV10": 2.36, "PBEsol": 1.98, "LDA": 1.97, "HSE06": 3.48, "dielectric-dependent hybrid": 3.71}, {"member": "Sc", "note": "As the cell repeats, its added La and Sc atoms form endless sheets of sites under 4 Å apart. Its own record lists a doubt.", "r²SCAN+rVV10": 2.47, "PBEsol": 2.07, "LDA": 1.98, "HSE06": 3.62, "dielectric-dependent hybrid": 3.8}], "agreement": {"margin": 0.02, "all methods": {"on_each_member's_sign": {"agree": 2, "disagree": 0}, "on_each_pair's_order": {"agree": 0, "disagree": 0, "too_close_to_tell": 1}}, "PBEsol against r²SCAN+rVV10": {"on_each_member's_sign": {"agree": 2, "disagree": 0}, "on_each_pair's_order": {"agree": 1, "disagree": 0}, "mean_difference": -0.39, "mean_absolute_difference_as_percent_of_the_mean_size": 16.1, "mean_absolute_difference_in_changes_between_members_as_percent_of_their_mean_size": 18.2}, "LDA against r²SCAN+rVV10": {"on_each_member's_sign": {"agree": 2, "disagree": 0}, "on_each_pair's_order": {"agree": 0, "disagree": 0, "too_close_to_tell": 1}, "mean_difference": -0.44, "mean_absolute_difference_as_percent_of_the_mean_size": 18.2, "mean_absolute_difference_in_changes_between_members_as_percent_of_their_mean_size": 90.9}, "HSE06 against r²SCAN+rVV10": {"on_each_member's_sign": {"agree": 2, "disagree": 0}, "on_each_pair's_order": {"agree": 1, "disagree": 0}, "mean_difference": 1.14, "mean_absolute_difference_as_percent_of_the_mean_size": 47.0, "mean_absolute_difference_in_changes_between_members_as_percent_of_their_mean_size": 27.3}, "dielectric-dependent hybrid against r²SCAN+rVV10": {"on_each_member's_sign": {"agree": 2, "disagree": 0}, "on_each_pair's_order": {"agree": 1, "disagree": 0}, "mean_difference": 1.34, "mean_absolute_difference_as_percent_of_the_mean_size": 55.5, "mean_absolute_difference_in_changes_between_members_as_percent_of_their_mean_size": 18.2}}}]}